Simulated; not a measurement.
{"formula": "Cu2CdGeTeSe3", "space_group": "Cm", "property": "point defect", "of": {"defect": "Mg on Cu's site"}, "method": {"name": "HSE06 supercell at one k-point, with the atoms held where r²SCAN+rVV10 left them after a search in PBEsol, and corrected for its size", "program": "VASP 6.6.1, with our DFT code for the band gap and the permittivities, and pydefect 0.10.1 for the correction"}, "notes": ["A shallow level's depth isn't the hybrid's own, since the model takes its mass and permittivity from the study in r²SCAN.", "The remaining notes are on the crystal's structure and ground state.", "The ground state's two gaps alone don't show whether spin–orbit coupling has inverted the bands.", "r²SCAN+rVV10 puts Cu's and Ag's filled d levels too high, so such a compound's gap is typically 0.6 to 1.1 eV too narrow, and can close."], "caution": "Some of these results are doubtful; see the notes after them.", "structure": {"cell": {"a": 8.29, "b": 8.259, "c": 6.937, "beta": 125.91}, "sites": [["Cu", "4b", 0, 0.2365, 0], ["Cd", "2a", 0.4921, 0, 0.4749], ["Ge", "2a", 0.978, 0, 0.4824], ["Te", "2a", 0.3632, 0, 0.7678], ["Se", "2a", 0.8868, 0, 0.7536], ["Se", "4b", 0.3545, 0.2704, 0.2157]], "relaxed_in": "r²SCAN+rVV10", "starting_structure": "a calculated one from the Open Quantum Materials Database"}, "values": {"host_band_gap_eV": 0.8, "stable_charges": [1, 0], "further_charges_may_be_stable": true, "transition_levels": [{"charges": "+1/0", "above_valence_band_eV": 0.8, "below_conduction_band_eV": 0.0, "kind": "shallow donor"}]}, "ground_state": {"method": "r²SCAN+rVV10", "program": "our DFT code", "energy_above_hull_meV_per_atom": 17, "magnetic_order": "none"}, "notes_on_the_results": {"notes": ["Charges from +1 to −1 were calculated, in a supercell of 48 atoms whose images lie 10.8 Å apart. There, at one mean-value k-point, away from Γ, VASP relaxed ten defect structures with PBEsol, and then, with r²SCAN+rVV10, the best at each charge that the defect held. A relaxation stops, often at its first step in the second functional, once it is predicted to gain under 4 meV more in the first or 8 meV in the second, and that gain is counted. One that runs out of steps may have up to 50 meV left. The size correction (after Kumagai and Oba) uses a static permittivity of 12.7 to 13.5 by axis, from our DFT code's perturbation theory with r²SCAN. That functional gives this crystal a direct gap of only 0.16 eV, so the permittivity is a rough one, from a coarse k-mesh that avoids the points of high symmetry.", "VASP then ran HSE06 on two of the defect's structures and on the perfect cell, with the atoms held. Those are the states that were stable in r²SCAN or might become so, and the hybrid hasn't tested any other charge. The valence-band top is the perfect cell's highest level, moved by r²SCAN's step from its k-point to the true top, and the gap of 0.8 eV is HSE06's by our DFT code. These values leave out spin–orbit coupling, which narrows the ground state's gap by 0.07 eV.", "As the Fermi level rises through the gap, the defect's charge goes from +1 to 0. (+1/0) is shallow: no deeper state of its electron was found, and a hydrogen-like model with a calculated band mass of 0.084 free-electron masses binds it by under 0.01 eV. No negative state was found to be stable in the gap.", "Counting from the valence-band top, the study from r²SCAN+rVV10's energies, in the same gap, has (+1/0) shallow, under 0.01 eV from the conduction-band bottom by a hydrogen-like model.", "At a charge of +1, it has 3 Se at 2.54 Å and 1 Te at 2.72 Å, where Cu had 3 Se at 2.40 Å and 1 Te at 2.54 Å.", "At a charge of −1 the extra electrons spread widely from each of the search's usual starting structures that settled in PBEsol, whose conduction band lies too low. So four distorted starting structures were relaxed again at a k-point where that band lies 0.23 eV higher. None gave a settled structure with those electrons localised in the gap. A DX centre isn't ruled out.", "With so narrow a gap in r²SCAN the bands are far from parabolic, so the band mass is rough, and so is a shallow level's depth. Only the nearest neighbours are listed, so longer bonds may be left out."], "on_the_method": {"known_error": "Twenty donors' levels were 0.13 eV from measured ones on average, but the eight deeper than 0.1 eV were 0.3 off and the worst 1.2."}}, "run_times": {"this_property": ["Our DFT code, r²SCAN single point, 2 runs (8 atoms): 12 s (60 k-points) and 26 s (200 k-points) on 4 vCPUs (AMD EPYC).", "Our DFT code, r²SCAN single point with band energies (8 atoms, 128 k-points, bands at 172 k-points): 19 s on 16 vCPUs (AMD EPYC).", "Our DFT code, r²SCAN single point with band energies (8 atoms, 128 k-points, bands at 15 k-points): 20 s on 4 vCPUs (AMD EPYC).", "Our DFT code, HSE06 single point with band energies, 2 runs (8 atoms, 75 k-points): 2.6 min (bands at 5 k-points) and 2.8 min (bands at 3 k-points) on 16 vCPUs (AMD EPYC).", "Our DFT code, HSE06 single point (8 atoms, 75 k-points): 73 s on 16 vCPUs (AMD EPYC).", "Our DFT code, r²SCAN single point with band energies (8 atoms, 100 k-points, bands at 4 k-points): 16 s on 4 vCPUs (AMD EPYC).", "Our DFT code, r²SCAN DFPT permittivity and Born charges with their ground state (8 atoms, 45 k-points): 3.2 min on 16 vCPUs (AMD EPYC).", "Our DFT code, r²SCAN DFPT Γ-point phonons with their ground state (8 atoms, 45 k-points): 16 min on 16 vCPUs (AMD EPYC).", "pydefect, finite-size charge corrections, 10 runs: 2 to 3 s each on 4 vCPUs (AMD EPYC), summing to 21 s.", "Its runs, timed or not, include those on the perfect crystal, and the semilocal search for the defect's structures."]}}